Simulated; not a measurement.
{"property": "capture of carriers at a defect's level", "host": "Hf₀.₅Zr₀.₅O₂ in hafnia's polar orthorhombic form, with Hf and Zr in alternate (001) planes", "formula": "HfZrO4", "space_group": "Pc", "defect": "an interstitial H next to an interstitial O", "symbol": "H_i–O_i", "level": "(0/-1)", "series": ["Capture at the levels of H_i–O_i in Hf₀.₅Zr₀.₅O₂ in hafnia's polar orthorhombic form, with Hf and Zr in alternate (001) planes", "Capture at the (0/-1) level of H_i in Hf₀.₅Zr₀.₅O₂ in hafnia's polar orthorhombic form, with Hf and Zr in alternate (001) planes, alone and with a neighbouring defect", "Capture at the (0/-1) level of O_i in Hf₀.₅Zr₀.₅O₂ in hafnia's polar orthorhombic form, with Hf and Zr in alternate (001) planes, alone and with a neighbouring defect"], "method": "Every value is calculated by DFT, and not measured, in our plane-wave PAW DFT code. Each is under its method's name: the screened hybrid HSE06; DD-r²SCAN, which is r²SCAN with a share of 1/ε∞ = 0.205 of unscreened exact exchange; the middle-range hybrid HISS; or plain r²SCAN, whose gap is too narrow. The cell has 144 sites, on r²SCAN's lattice, with one mean-value k-point and smooth cutoffs centred on 510 eV (HSE06 and HISS) and 540 eV (DD-r²SCAN and r²SCAN). Each charge's start came from a search of many sites, shapes and spins in r²SCAN and HSE06, on an earlier build, or from further HSE06 relaxations that bettered it. HSE06 relaxed those starts. To find two states that a downhill path joins, one charge's structure is then given the other charge and relaxed. Each method relaxed both states at those spins, and followed each along the line through the minima, with closed shells kept unpolarised. Lower electronic states were searched for at both minima's structures, and not at the other points. The points take a looser SCF tolerance than the default, which moved a test's energy by under 0.2 meV. Where the carrier leaves its orbital on the defect, the difference of the two curves is extended as a straight line. Levels have Kumagai and Oba's correction (Phys. Rev. B 89, 195205), and count from that method's own band edges. The ions beyond the cell are added, as a second vibration that a point charge displaces, to the relaxation energies, Huang–Rhys factors, light, barriers and cross-sections. Cross-sections follow Alkauskas, Yan and Van de Walle (Phys. Rev. B 90, 075202), on each method's anharmonic curves. All take HSE06's electron–phonon coupling with the bands within 26 meV of the edge, uncorrected for the cell's charge, and a point charge's Sommerfeld factor at HSE06's harmonic mean mass. That analysis is by our own code. There is no spin–orbit coupling, dispersion term, vibrational entropy or narrowing of the gap by vibrations.", "lab_check": {"result": "This kind missed most of the marks that were set before it was compared with measurements. Only its levels passed. The figures are HSE06's, mostly for Si, Ge and GaN, and no gate oxide or silicon nitride was checked.", "levels": "Passed in HSE06 and DD-r²SCAN, and missed in the other two. 55 of 57 were found, and missed by 0.13 eV on average (10% of the gap), and by up to 0.67. DD-r²SCAN's missed by 0.13, HISS's by 0.18 and r²SCAN's by 0.28. Differences within a host missed by 0.14 eV, which is 90% of their mean size, though those over 0.2 eV had the right sign in 93% of pairs. The only three in oxides (Ga₂O₃ and ZnO) were all about 0.4 eV too shallow (34 to 71% of their depth). HSE06's gaps of GaN and AlN are 8% too narrow, and the other hybrids' 5 to 16% too wide. Oxides' gaps may be further off.", "relaxation_energies": "Missed. 20 were too large by 0.17 eV on average (53% of the measured mean), as an offset and not a factor, and the other hybrids' were larger still. In GaN about 0.07 eV of that comes from how the measured ones are defined. Changes within a host were good to 28%, and those over 0.1 eV had the right sign in 96% of pairs. Ten phonon energies were 37% too low, largely as they leave out the ions beyond the cell.", "light": "Missed. All 16 energies were too low, by 0.45 eV on average (17%; DD-r²SCAN's missed by 12% and HISS's by 11%) and by up to 1.3 in ZnO, though changes over 0.2 eV within a host all had the right sign. Ten widths in GaN were within 11% on average, but their order was unreliable.", "cross_sections": "Missed badly. 30 of 44 got a value. The 16 that release under three times their relaxation energy were off by a median factor of 10, and by up to 10⁵. The other 14 were off by a median factor of about 6,000, and by up to 10¹⁰ or more, nearly all too low, as were all 7 at attractive centres.", "barriers": "Missed. The cross-sections' own had a value for only 11, which missed by 0.02 eV on average, or as much as their size. Of the 16 classical barriers on the curves, 8 were under 0.1 eV, and the rest were 0.12 to 2.3 eV. So a high barrier or a small cross-section here doesn't show that the real capture is slow."}, "known_error": "A random sample, of 69 levels of 25 defects, was repeated in HSE06 in a cell about twice as large, at one k-point. In gaps over 2 eV the levels moved by 0.3% of the gap on average, the relaxation energies by 1.5% of their mean and the barriers by 5% of theirs. In narrower gaps those were 1.3%, 7% and 27%, the last mostly in a few cases. Cross-sections typically moved under twofold, but at worst by over 10⁵ (in Ge). By the later, fuller set of those repeats, about one in nine distances between the minima, and one in seven Huang–Rhys factors, moved by 10% or more. Searching 26 crossings in all coordinates changed their barriers by about 20% of their mean, and lowered 5 by over 0.1 eV. In a small cell, VASP's HSE06 repeated 172 sums of the two relaxation energies to 0.3% of their mean in the wider gaps, and to 0.5% in the narrower. In one more it ended in another electronic state, and was 55% higher. A barrier that rests on an extended curve is rough. Searching 61 defects again, with three times the random moves, found a lower state at 7 of their 183 stable charges (4%).", "definitions": "Q is the mass-weighted distance along the straight line from the higher charge's minimum (x = 0) to the lower's (x = 1). A charge's relaxation energy is its energy at the other's structure above its own minimum. Its phonon energy is from the cell's curvature along Q about that minimum, and its Huang–Rhys factor counts the phonons in its relaxation. A barrier on the curves is the least classical energy at which the two states meet, with the carrier at its band's edge. Tunnelling or a crossing off the line can make a real activation energy far lower, and a repulsive centre's field adds to it. Marcus's is (released − λ)²/4λ, for the mean relaxation energy λ, where the two are within twofold. A capture is inverted if it releases more than the final charge's relaxation energy. Light's energies are vertical ones, between the level and that band's edge. They're given where they lie in the gap and both charges keep the carrier on the defect, and don't show that it glows. A width is at half height, for a Gaussian. It takes one vibration along the line for all those in the cell, and so is narrower than they would give wherever soft and stiff ones both take part. A cross-section is for direct capture by many phonons alone, into one final structure, and is the coefficient over √(3kT/m), with the density-of-states mass. It leaves out capture through excited or hydrogen-like states, other vibrations, Auger capture and light, so a real one can be far larger. The carrier is taken to be in its band, though many oxides trap holes by themselves. A host's atom between the sites, with an empty site beside it, has sometimes just swung aside by about 1 Å, with its bonds whole. A small v is a vacancy.", "notes_with_values_in_HSE06_unless_they_name_another_method": ["In this host HSE06 traps a hole with no defect, about 0.35 eV from its band's edge. So a defect binds one only by as much as its level is deeper than that."], "band_gap_eV": {"HSE06": 5.62, "DD-r²SCAN": 6.33, "HISS": 6.49, "r²SCAN": 4.47}, "level_above_valence_band_eV": {"HSE06": 1.37, "DD-r²SCAN": 1.73, "HISS": 1.84, "r²SCAN": 0.68}, "distance_between_the_minima_u½Å": {"HSE06": 3.42, "DD-r²SCAN": 3.44, "HISS": 3.45, "r²SCAN": 3.37}, "longest_move_of_an_atom_Å": {"HSE06": 0.23, "DD-r²SCAN": 0.22, "HISS": 0.21, "r²SCAN": 0.21}, "part_of_each_relaxation_energy_from_ions_beyond_the_cell_eV": 0.29, "states": [{"charge": 0, "net_spin_μB": 1, "structure_in_HSE06": "One O lies between the sites, with 1 H at 0.98 Å, 1 Hf at 2.14 Å, 2 Zr at 2.21 to 2.39 Å and 5 O at 2.30 to 2.71 Å. One O lies between the sites, with 4 O at 2.05 to 2.50 Å, 2 Hf at 2.09 to 2.13 Å and 1 Zr at 2.23 Å. One H lies between the sites, with 1 O at 0.98 Å. A 3-fold site of O is empty, 1.16 Å from the O, 1.22 Å from the O and 2.07 Å from the H.", "relaxation_is_a_rough_one_from_an_extended_curve_in": "r²SCAN", "relaxation_energy_eV": {"HSE06": 1.34, "DD-r²SCAN": 1.39, "HISS": 1.51, "r²SCAN": 1.03}, "phonon_energy_meV": {"HSE06": 30, "DD-r²SCAN": 31, "HISS": 32, "r²SCAN": 28}, "Huang_Rhys_factor": {"HSE06": 38.0, "DD-r²SCAN": 40.0, "HISS": 42.0, "r²SCAN": 31.0}}, {"charge": -1, "net_spin_μB": 0, "structure_in_HSE06": "One O lies between the sites, with 1 H at 0.98 Å, 1 Hf at 2.14 Å, 2 Zr at 2.23 to 2.35 Å and 5 O at 2.35 to 2.75 Å. One O lies between the sites, with 2 Hf at 2.05 to 2.07 Å, 1 Zr at 2.17 Å and 5 O at 2.35 to 2.66 Å. One H lies between the sites, with 1 O at 0.98 Å. A 3-fold site of O is empty, 1.22 Å from the O, 1.20 Å from the O and 2.12 Å from the H.", "relaxation_energy_eV": {"HSE06": 1.69, "DD-r²SCAN": 1.72, "HISS": 1.83, "r²SCAN": 1.5}, "phonon_energy_meV": {"HSE06": 31, "DD-r²SCAN": 31, "HISS": 32, "r²SCAN": 29}, "Huang_Rhys_factor": {"HSE06": 49.0, "DD-r²SCAN": 50.0, "HISS": 52.0, "r²SCAN": 45.0}}], "electron_capture": {"reaction": "H_i–O_i(0) + e⁻ → H_i–O_i(-1)", "centre": "neutral", "energy_released_eV": {"HSE06": 4.25, "DD-r²SCAN": 4.6, "HISS": 4.65, "r²SCAN": 3.79}, "barrier_rests_on_an_extended_curve_in": "HSE06", "Marcus's_barrier_eV": {"HSE06": 1.23, "DD-r²SCAN": 1.49, "HISS": 1.34, "r²SCAN": 1.26}, "emitted_light_eV": {"HSE06": 2.55, "DD-r²SCAN": 2.88, "HISS": 2.83, "r²SCAN": 2.29}, "its_width_at_0_K_eV": {"HSE06": 0.64, "DD-r²SCAN": 0.65, "HISS": 0.67, "r²SCAN": 0.6}, "absorbed_light_that_frees_the_carrier_eV": {"HSE06": 5.58, "DD-r²SCAN": 5.99, "HISS": 6.16}, "direct_multiphonon_cross_section_at_300_K_cm²": {"HSE06": "under 1e-24", "DD-r²SCAN": "under 1e-24", "HISS": "under 1e-24", "r²SCAN": "under 1e-24"}, "in_HSE06": {"coupling_eV_per_u½Å": 0.0011, "coupling_taken_at": "H_i–O_i(-1)", "Sommerfeld_factor_at_300_K": 1.0}}, "hole_capture": {"reaction": "H_i–O_i(-1) + h⁺ → H_i–O_i(0)", "centre": "attractive", "energy_released_eV": {"HSE06": 1.37, "DD-r²SCAN": 1.73, "HISS": 1.84, "r²SCAN": 0.68}, "barrier_rests_on_an_extended_curve_in": "DD-r²SCAN and r²SCAN", "barrier_on_the_curves_eV": {"HSE06": 0.0, "DD-r²SCAN": 0.03, "HISS": 0.02, "r²SCAN": 0.04}, "Marcus's_barrier_eV": {"HSE06": 0.0, "DD-r²SCAN": 0.0, "HISS": 0.0, "r²SCAN": 0.07}, "emitted_light_eV": {"DD-r²SCAN": 0.34, "HISS": 0.33}, "absorbed_light_that_frees_the_carrier_eV": {"HSE06": 3.06, "DD-r²SCAN": 3.45, "HISS": 3.67, "r²SCAN": 2.17}, "doubts_on_the_cross_section": "A value over 1.7e-14 cm² passes what s-wave scattering allows at 300 K, so it only shows that the capture is very fast.", "direct_multiphonon_cross_section_at_300_K_cm²": {"HSE06": 8.5e-14, "DD-r²SCAN": 4e-14, "HISS": 4.4e-14, "r²SCAN": 2e-14}, "its_range_among_the_hybrids_in_decades": 0.3, "in_HSE06": {"coupling_eV_per_u½Å": 0.015, "coupling_taken_at": "H_i–O_i(0)", "Sommerfeld_factor_at_300_K": 9.0, "coefficient_at_300_K_cm³_per_s": 6.3e-07, "cross_section_cm²": {"150 K": 1.9e-13, "450 K": 5e-14}, "its_activation_energy_near_300_K_eV": -0.03}}, "agreement_between_methods": {"the_level_lies": {"in the gap's lower half": "HSE06, DD-r²SCAN, HISS and r²SCAN"}, "the_lower_barrier_on_the_curves_is": {"the hole's": "HSE06, DD-r²SCAN, HISS and r²SCAN"}, "the_electron's_capture_is": {"inverted": "HSE06, DD-r²SCAN, HISS and r²SCAN"}, "the_hole's_capture_is": {"inverted": "HSE06, DD-r²SCAN and HISS", "not inverted": "r²SCAN"}, "range_of_λ_among_the_hybrids_as_percent_of_its_mean": 10}, "atoms_in_HSE06": {"orbital_that_takes_the_carrier": "By Löwdin's projections at x = 0.5 and one k-point, which can make like atoms differ, it has 48% on O1 (mostly p) and 33% on O4 (mostly p), and 2% on the half of the atoms that is furthest from the defect.", "bonds_and_near_distances_that_change_most_Å_from_0_to_-1": ["O1–O4 2.05 → 2.40", "O8–Hf1 2.634 → 2.855", "O12–Hf2 2.219 → 2.347", "O4–Zr3 2.098 → 2.006", "Hf1–O1 2.129 → 2.052", "Zr2–O11 2.253 → 2.325", "Hf1–O10 2.200 → 2.267"], "columns": "atom | place at x = 0, in Å from the defect's middle | move to x = 1, in Å | moments at x = 0 and 1, in μB | Bader charges likewise", "nearest_atoms": ["O1 | -0.14 -0.66 1.52 | 0.18 -0.12 -0.07 | 0.52 0.00 | -0.99 -1.33", "H1 | 0.39 0.73 -1.31 | -0.05 0.08 -0.01 | 0.00 0.00 | 0.60 0.60", "O2 | -0.09 0.34 -0.55 | -0.04 0.07 -0.02 | 0.02 0.00 | -1.32 -1.32", "O3 | 1.39 0.17 -2.43 | -0.01 0.01 0.00 | 0.00 0.00 | -1.38 -1.38", "O4 | -1.51 -0.53 3.04 | -0.09 -0.05 0.15 | 0.39 0.00 | -1.12 -1.35", "Hf1 | 0.77 1.23 1.20 | 0.02 -0.12 0.03 | 0.01 0.00 | 2.79 2.77", "Hf2 | -2.01 -1.51 1.13 | 0.10 0.07 0.07 | 0.00 0.00 | 2.76 2.76", "Zr1 | 0.41 -1.51 -1.66 | 0.00 0.03 0.03 | 0.00 0.00 | 2.73 2.73", "Zr2 | 0.38 -1.43 3.56 | -0.05 0.03 -0.04 | 0.00 0.00 | 2.74 2.73", "O5 | -0.57 2.24 -2.75 | 0.00 0.01 -0.02 | 0.00 0.00 | -1.39 -1.39", "O6 | -0.85 -2.61 -0.25 | 0.00 -0.01 0.00 | 0.01 0.00 | -1.40 -1.40", "O7 | 1.29 0.38 3.11 | 0.00 0.00 0.05 | 0.00 0.00 | -1.35 -1.35", "O8 | -1.01 2.52 -0.25 | -0.08 0.07 -0.08 | 0.00 0.00 | -1.35 -1.33", "O9 | -1.38 -0.47 -2.39 | -0.01 0.01 0.00 | 0.00 0.00 | -1.35 -1.35", "O10 | 1.75 2.60 -0.22 | -0.02 -0.02 0.00 | 0.00 0.00 | -1.40 -1.40", "O11 | 1.97 -2.41 2.29 | 0.03 -0.04 -0.01 | 0.00 0.00 | -1.39 -1.38", "Zr3 | -2.27 1.34 3.61 | 0.00 -0.07 0.01 | 0.01 0.00 | 2.74 2.72", "O12 | -3.51 -2.44 -0.21 | 0.01 0.01 0.00 | 0.00 0.00 | -1.39 -1.39"]}, "curves_in_HSE06": {"columns": "x | Q in u½Å | the cell's energy in eV above its own minimum, of H_i–O_i(0) | of H_i–O_i(-1). Brackets mark a point that the curve leaves out, as one charge's electrons are changing their state there or before it, and a dash one that wasn't obtained.", "points": ["-1.26 | -4.32 | 2.602 | (7.295)", "-0.96 | -3.28 | 1.423 | (5.703)", "-0.65 | -2.24 | 0.623 | 4.043", "-0.34 | -1.17 | 0.160 | 2.604", "0.00 | 0.00 | 0.000 | 1.407", "0.25 | 0.86 | 0.077 | 0.775", "0.50 | 1.71 | 0.293 | 0.338", "0.75 | 2.57 | 0.628 | 0.083", "1.00 | 3.42 | 1.051 | 0.000", "1.32 | 4.53 | (1.463) | 0.134", "1.68 | 5.77 | – | 0.594", "2.06 | 7.04 | – | 1.395", "2.45 | 8.39 | – | 2.596"]}, "host_crystal": {"primitive_cell_Å": ["0.0000 5.0511 0.0000", "-0.0077 0.0000 5.0781", "5.2654 0.0000 -0.0080"], "supercell_matrix": [[-2, 1, -1], [1, -2, -1], [-1, -2, 1]], "nearest_image_Å": 12.5, "means_over_directions_in_r²SCAN": {"optical_permittivity": 4.88, "static_permittivity": 23.6, "mean_longitudinal_optical_phonon_meV": 83}, "masses_of_one_band_and_valley_in_HSE06": {"electron": {"density_of_states": 1.8, "harmonic_mean": 1.8}, "hole": {"density_of_states": 2.5, "harmonic_mean": 1.7}}}, "notes_on_the_results": {"notes_with_values_in_HSE06_unless_they_name_another_method": ["H_i–O_i(0) is never the lowest charge (a negative U), by at least 0.61 eV: +1 and -1 are equal at 1.98 eV from the valence band's edge."]}, "run_times": ["HSE06 relaxation and search for lower electronic states in our DFT code, 3 runs (146 atoms): 28 to 43 s each on one H100.", "HSE06 in our DFT code: both charges' relaxations, the points of both curves, and the searches for lower electronic states (146 atoms): 217 s on one H100.", "HSE06 relaxation of the perfect supercell, and band edges in the primitive cell, in our DFT code (144 atoms): 24 s on one H200.", "HSE06 electron–phonon couplings with the band edges in our DFT code (146 atoms): 146 s on one H100.", "DD-r²SCAN in our DFT code: both charges' relaxations, the points of both curves, and the searches for lower electronic states (146 atoms): 231 s on one H100.", "DD-r²SCAN relaxation of the perfect supercell, and band edges in the primitive cell, in our DFT code (144 atoms): 24 s on one H200.", "HISS in our DFT code: both charges' relaxations, the points of both curves, and the searches for lower electronic states (146 atoms): 271 s on one H100.", "HISS relaxation of the perfect supercell, and band edges in the primitive cell, in our DFT code (144 atoms): 34 s on one H200.", "r²SCAN in our DFT code: both charges' relaxations, the points of both curves, and the searches for lower electronic states (146 atoms): 1,017 s on 32 vCPUs (AMD EPYC 9755).", "r²SCAN relaxation of the perfect supercell, and band edges in the primitive cell, in our DFT code (144 atoms): 17 s on 32 vCPUs (AMD EPYC)."]}